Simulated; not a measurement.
{"series": "The resistance of the (11-25) twin boundary in WC type conductors", "what_changes": "the conductor, and with it any crystal structure and the boundary's lowest form, such as which element lies on its plane", "about": "These values are gathered from the members' own records, and the series may have further members that aren't given here. A pair of members is compared in the methods that have both. The methods disagree on it if two put it in opposite orders, each by more than any stated margin, and it's otherwise too close to tell if one is within that margin. Signs are counted likewise. A percentage is null where the mean size is within the margin. Agreement between methods doesn't show that they're right.", "quantities": [{"quantity": "the specific resistance at 300 K, in fΩ m²", "methods_and_checks": [{"for": ["MoP (WC type)", "TaN (WC type)"], "about": "Landauer transmission from plane-wave DFT, in r²SCAN, PBEsol and LAK (the meta-GGA of Lebeda, Aschebrock and Kümmel), across one flat, ordered boundary that r²SCAN relaxed from potentials' proposals. The resistance leaves out the perfect crystals' ballistic one. We found no usable measurement of the resistance of a boundary or fault in such a compound. On elemental metals' clean boundaries this method missed its lab check, as in earlier studies, since real polycrystals resisted up to several times as much."}, {"for": ["WC (WC type)"], "about": "Landauer transmission from plane-wave DFT, in r²SCAN, PBEsol, LAK (the meta-GGA of Lebeda, Aschebrock and Kümmel) and PBEsol+SOC (with spin–orbit coupling), across one flat, ordered boundary that r²SCAN relaxed from potentials' proposals. The resistance leaves out the perfect crystals' ballistic one. We found no usable measurement of the resistance of a boundary or fault in such a compound. On elemental metals' clean boundaries this method missed its lab check, as in earlier studies, since real polycrystals resisted up to several times as much."}], "members": [{"member": "MoP (WC type)", "note": "In the transmission's longer slab r²SCAN leaves a force of 0.11 eV/Å on a relaxed atom.", "r²SCAN": 1.84, "PBEsol": 1.78, "LAK": 1.89}, {"member": "TaN (WC type)", "note": "In r²SCAN, PBEsol and LAK: a crystal has few channels. ", "r²SCAN": 185.0, "PBEsol": 69.6, "LAK": 447.0}, {"member": "WC (WC type)", "r²SCAN": 6.72, "PBEsol": 6.32, "LAK": 7.23, "PBEsol+SOC": 7.39}], "agreement": {"margin": 0.02, "all methods": {"on_each_member's_sign": {"agree": 3, "disagree": 0}, "on_each_pair's_order": {"agree": 3, "disagree": 0}}, "PBEsol against r²SCAN": {"on_each_member's_sign": {"agree": 3, "disagree": 0}, "on_each_pair's_order": {"agree": 3, "disagree": 0}, "mean_difference": -38.6, "mean_absolute_difference_as_percent_of_the_mean_size": 59.9, "mean_absolute_difference_in_changes_between_members_as_percent_of_their_mean_size": 63.0}, "LAK against r²SCAN": {"on_each_member's_sign": {"agree": 3, "disagree": 0}, "on_each_pair's_order": {"agree": 3, "disagree": 0}, "mean_difference": 87.5, "mean_absolute_difference_as_percent_of_the_mean_size": 135.6, "mean_absolute_difference_in_changes_between_members_as_percent_of_their_mean_size": 143.0}}}]}